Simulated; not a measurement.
{"formula": "BaLa2CuS4", "space_group": "Cmcm", "property": "plasma frequency and Fermi velocity", "method": {"name": "r²SCAN+rVV10", "program": "The DFT code and BoltzTraP2 26.3.1", "known_error": "In our tests on 28 metals, its plasma frequencies missed the measured ones by 13% in the median and were mostly too high, most of all in the magnets Fe and FeSn, at 1.7 and 2.6 times the measured."}, "notes": ["BoltzTraP2 interpolated the bands from 114 irreducible k-points. The sums over the Fermi surface are at 300 K, without spin–orbit coupling. The plasma frequency is Drude's, unscreened. All electrons are taken to have one mean free path λ, which isn't calculated. Correlations that make electrons heavier are left out."], "structure": {"cell": {"a": 4.104, "b": 13.8, "c": 14.123}, "sites": [["Ba", "4c", 0, 0.1081, 0.25], ["La", "8f", 0, 0.3685, 0.0575], ["Cu", "4c", 0, 0.839, 0.25], ["S", "4a", 0, 0, 0], ["S", "4c", 0, 0.4307, 0.25], ["S", "8f", 0, 0.2697, 0.6233]], "relaxed_in": "r²SCAN+rVV10", "starting_structure": "a calculated one from the Alexandria database"}, "values": {"plasma_frequency_eV": 2.11, "rms_fermi_velocity_1e5_m_per_s": 4.23, "resistivity_times_mean_free_path_1e-16_ohm_m2": 53.2, "lowest_plasma_frequency_eV": 1.19, "highest_plasma_frequency_eV": 3.22, "resistivity_times_mean_free_path_along_best_axis_1e-16_ohm_m2": 26.1, "resistivity_times_mean_free_path_along_worst_axis_1e-16_ohm_m2": 130}, "ground_state": {"method": "r²SCAN+rVV10", "program": "dft", "energy_above_hull_meV_per_atom": 116, "magnetic_order": "none"}, "notes_on_the_results": {"notes": ["The plasma frequency is 3.22 eV along a, 1.22 along b and 1.19 along c, with a root mean square of 2.11. On their own k-mesh, these sums have 0.24 states per eV and atom at the Fermi level.", "The resistivity times λ is 26.1 × 10⁻¹⁶ Ω m² along a, 95.5 along c and 130 along b, with a harmonic mean of 53.2."]}, "run_times": {"this_property": ["r²SCAN+rVV10 single point with band energies, 3 runs (16 atoms, 180 k-points): from 21 s (bands at 50 k-points) to 58 s (bands at 320 k-points) on 16 vCPUs (Intel Xeon), summing to 2.1 min.", "BoltzTraP2, band interpolation and Boltzmann transport, 2 runs (16 atoms): 2 s (5 bands, 50 irreducible k-points) and 2 s (6 bands, 114 irreducible k-points) on 4 vCPUs (AMD EPYC).", "Together these used 34 vCPU-minutes."]}}